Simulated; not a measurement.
{"formula": "HfTiNi2Ge4", "space_group": "P4mm", "property": "electric field gradients and quadrupole couplings", "method": {"name": "r²SCAN", "program": "our DFT code", "known_error": "In our tests on 74 crystals, none a known magnet or with a U, 83 quadrupole couplings lay typically 10% from the measured ones, but small ones can be far off, and in four salts with nearly degenerate d orbitals Fe's Mössbauer splittings were mostly 1.6 to 3 times too large."}, "notes": ["The gradients are for atoms at rest. Vzz is the tensor's principal value of largest size. A coupling is the size of eQVzz/h, for the isotope's tabulated quadrupole moment Q (Stone, IAEA, INDC(NDS)-0833, 2021). A site's number counts its element's sites in the structure's order.", "Spin–orbit coupling is left out, which can move the gradients at and beside Hf. In our tests it moved some heavy elements' by next to nothing, and Bi's in Bi₂Se₃ by over half.", "The gradient at Ni is less sure than the known error says. In our repeats of gradients over 0.3 × 10²¹ V/m² that passed our other checks, our DFT code's and VASP's sizes differed by over a quarter at 17 of 48 sites of Ni and 12 of 44 of Ir, against 4% of all others.", "The gradients are those of the magnetic state, whose order, uneven filling of the orbitals or slight distortion can give a site a gradient or an asymmetry that the structure's symmetry forbids. Where it makes a site's atoms differ, the largest is given. An NQR line leaves out the hyperfine field of that order, which would split it."], "caution": "Some of these results are doubtful; see the notes after them.", "values": {"sites": {"Hf": {"Vzz_1e21_V_per_m2": -3.3, "asymmetry": 0.0, "isotope": "177Hf", "quadrupole_coupling_size_MHz": 269, "highest_NQR_line_MHz": 57.5}, "Ti": {"Vzz_1e21_V_per_m2": -1.59, "asymmetry": 0.0, "Vzz_axis": "along c", "isotope": "49Ti", "quadrupole_coupling_size_MHz": 9.47, "highest_NQR_line_MHz": 2.03}, "Ni": {"Vzz_1e21_V_per_m2": 0.8, "asymmetry": 0.4, "isotope": "61Ni", "quadrupole_coupling_size_MHz": 3.13, "highest_NQR_line_MHz": 1.61}, "Ge1": {"Vzz_1e21_V_per_m2": 7.46, "asymmetry": 0.0, "isotope": "73Ge", "quadrupole_coupling_size_MHz": 35.3, "highest_NQR_line_MHz": 5.89}, "Ge2": {"Vzz_1e21_V_per_m2": 6.13, "asymmetry": 0.0, "isotope": "73Ge", "quadrupole_coupling_size_MHz": 29.1, "highest_NQR_line_MHz": 4.85}, "Ge3": {"Vzz_1e21_V_per_m2": -11.3, "asymmetry": 0.08, "isotope": "73Ge", "quadrupole_coupling_size_MHz": 53.5, "highest_NQR_line_MHz": 8.91}}}, "structure": {"cell": {"a": 3.724, "c": 8.735}, "sites": [["Hf", "1a", 0, 0, 0], ["Ti", "1b", 0.5, 0.5, 0.4828], ["Ni", "2c", 0.5, 0, 0.7333], ["Ge", "1a", 0, 0, 0.5637], ["Ge", "1b", 0.5, 0.5, 0.9018], ["Ge", "2c", 0.5, 0, 0.2493]], "relaxed_in": "r²SCAN", "starting_structure": "a calculated one from the Open Quantum Materials Database"}, "ground_state": {"method": "r²SCAN", "program": "our DFT code", "energy_above_hull_meV_per_atom": 109, "magnetic_order": "ferromagnetic", "kind_of_order_is_decided_in_this_method": false}, "notes_on_the_results": {"notes": ["At Hf, Ni, Ge1, Ge2 and Ge3, a coarser mesh of k-points may change the gradient by up to a quarter, or by 0.04 × 10²¹ V/m² where it is small.", "The remaining notes are on the crystal's structure and ground state.", "The magnetic order is undecided, since the lowest states are too close to rank with confidence. DFT often gives a metal weak moments that the real one lacks, so this one's may not be real."]}, "run_times": {"this_property": ["Our DFT code, r²SCAN single point with electric field gradients, 2 runs (8 atoms, spin-polarised): 69 s (1,440 k-points) and 2.6 min (3,240 k-points) on 16 vCPUs (AMD EPYC)."]}}